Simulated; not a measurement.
{"formula": "MgHg2Cd2Se5", "space_group": "I-4m2", "property": "electric field gradients and quadrupole couplings", "method": {"name": "r²SCAN+rVV10", "program": "dft", "known_error": "These runs use's own PAW data, which differ from the ground state's."}, "notes": ["The gradients are for atoms at rest. Vzz is the tensor's principal value of largest size. A coupling is the size of eQVzz/h, for the isotope's tabulated quadrupole moment Q (Stone, IAEA, INDC(NDS)-0833, 2021). A site's number counts its element's sites in the structure's order.", "Spin–orbit coupling is left out, which can move the gradients at and beside Hg. In our tests it moved some heavy elements' by next to nothing, and Bi's in Bi₂Se₃ by over half.", "We haven't compared a gradient at Hg with measurement, so the known error doesn't cover it.", "The remaining notes are on the crystal's structure and ground state.", "Without spin–orbit coupling, a narrow gap in r²SCAN+rVV10 of a compound of Sb, Te, Hg or Tl can be too wide as well as too narrow."], "caution": "Some of these results are doubtful; see the notes after them.", "values": {"sites": {"Mg": {"Vzz_1e21_V_per_m2": 0.42, "asymmetry": 0.0, "isotope": "25Mg", "quadrupole_coupling_size_MHz": 2.04, "highest_NQR_line_MHz": 0.613}, "Hg": {"Vzz_1e21_V_per_m2": -1.65, "asymmetry": 0.06, "Vzz_axis": "along c", "isotope": "201Hg", "quadrupole_coupling_size_MHz": 15.4, "highest_NQR_line_MHz": 7.71}, "Cd": {"Vzz_1e21_V_per_m2": -0.128, "asymmetry": 0.66}, "Se1": {"Vzz_1e21_V_per_m2": 0.68, "asymmetry": 0.0}, "Se2": {"Vzz_1e21_V_per_m2": 6.84, "asymmetry": 0.87}, "Se3": {"Vzz_1e21_V_per_m2": -5.75, "asymmetry": 0.84}}}, "structure": {"cell": {"a": 4.307, "c": 30.347}, "sites": [["Mg", "2a", 0, 0, 0], ["Hg", "4e", 0, 0, 0.1987], ["Cd", "4e", 0, 0, 0.403], ["Se", "2c", 0, 0.5, 0.25], ["Se", "4f", 0, 0.5, 0.0463], ["Se", "4f", 0, 0.5, 0.6473]], "relaxed_in": "r²SCAN+rVV10", "starting_structure": "a calculated one, made by putting other elements into a structure from the Materials Project or the Crystallography Open Database and relaxing it with the learned potential PET-OMat"}, "ground_state": {"method": "r²SCAN+rVV10", "program": "dft", "energy_above_hull_meV_per_atom": 19, "magnetic_order": "none"}, "notes_on_the_results": {"notes": ["Where the asymmetry is near 1, Vzz's sign and axis say little."]}, "run_times": {"this_property": ["r²SCAN+rVV10 single point with electric field gradients (10 atoms, 144 k-points): 20 s on 4 vCPUs (Intel Xeon)."]}}